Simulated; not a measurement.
{"formula": "Zr3FeC", "space_group": "Cmcm", "property": "altermagnetism and spin splitting", "method": {"name": "r²SCAN", "program": "dft", "known_error": "Its classing of a given order agreed with a second analysis for all 137 antiferromagnets in our tests, so it is as sure as the calculated order and structure."}, "notes": ["The remaining notes are on the crystal's structure and ground state.", "r²SCAN puts the magnetic metals Cr, Fe and Co too low in energy beside many of their compounds, so one that has been made can seem unstable, most of all where that element is among its competing phases.", "r²SCAN can give a metal moments that are too large, or that the real one lacks, and can choose the wrong order."], "values": {"is_altermagnet": false, "largest_spin_moment_within_a_sphere_μB": 2.56}, "structure": {"cell": {"a": 3.334, "b": 11.626, "c": 8.889}, "sites": [["Zr", "4c", 0, 0.0597, 0.25], ["Zr", "8f", 0, 0.3697, 0.0577], ["Fe", "4c", 0, 0.7427, 0.25], ["C", "4a", 0, 0, 0]], "relaxed_in": "r²SCAN", "starting_structure": "a calculated one from the Open Quantum Materials Database"}, "ground_state": {"method": "r²SCAN", "program": "dft", "energy_above_hull_meV_per_atom": 115, "magnetic_order": "antiferromagnetic"}, "notes_on_the_results": {"notes": ["In the calculated order, spins are parallel out to 3.33 Å, and opposed in all of the Fe–Fe pairs at 4.75 Å and in none at 6.05 Å. The real crystal's pattern can be another.", "It isn't an altermagnet, since an inversion takes one spin's atoms to the other's, which makes the two spins' bands the same at every k-point. None of the orders that were searched is one."]}}